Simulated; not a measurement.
{"formula": "MgCrO(PO4)", "space_group": "C2/c", "property": "band gap and magnetic moments under pressure", "method": {"name": "r²SCAN+U (U = 1 eV on Cr), from cells of slightly less and more volume with the shape and atoms relaxed, at 0 K", "program": "dft", "known_error": "In our tests of r²SCAN on nine mostly stiff crystals without moments, the gap's dE/d ln V was on average 1.0 eV from the measured one and its dE/dP 7 meV per GPa, though a soft crystal's error per GPa can be many times that, and those tests say nothing of a magnet's slopes."}, "notes": ["The remaining notes are on the crystal's structure and ground state.", "In our tests on oxides, the gap in r²SCAN with a U missed measured ones by 0.5 eV on average, and was about as often too wide as too narrow.", "r²SCAN+U can choose the wrong magnetic order, or give one to a crystal that really has none."], "caution": "Some of these results are doubtful; see the notes after them.", "values": {"gap_slope_with_pressure_meV_per_GPa": 23.2, "gap_slope_with_log_volume_eV": -3.16, "least_direct_gap_slope_with_log_volume_eV": -3.35, "log_moment_slope_with_log_volume": 0.15, "hydrostatic_bulk_modulus_GPa": 136}, "structure": {"cell": {"a": 7.168, "b": 8.06, "c": 6.961, "beta": 117.42}, "sites": [["Mg", "4e", 0, 0.3148, 0.25], ["Cr", "4a", 0, 0, 0], ["P", "4e", 0, 0.6454, 0.25], ["O", "4e", 0, 0.0828, 0.25], ["O", "8f", 0.0284, 0.248, 0.5817], ["O", "8f", 0.183, 0.4799, 0.8602]], "relaxed_in": "r²SCAN+U (U = 1 eV on Cr)", "starting_structure": "a calculated one from the Alexandria database"}, "ground_state": {"method": "r²SCAN+U", "program": "dft", "energy_above_hull_meV_per_atom": 104, "band_gap_eV": 2.42, "magnetic_order": "antiferromagnetic"}, "notes_on_the_results": {"notes": ["With 2% less and more volume (steps of 0.02 in ln V), and the shape and atoms relaxed, in the same magnetic order, the pressure changes by +2.76 and −2.67 GPa, which is a bulk modulus of 136 GPa. Each 1% of volume changes a by 0.60%, b by 0.16% and c by 0.34%, and the angles too.", "The r²SCAN+U gap changes by +63 meV when squeezed and by −63 meV when stretched, so dE/d ln V is −3.16 eV and dE/dP is 23.2 meV per GPa.", "The least direct gap changes by +67 meV when squeezed and by −67 meV when stretched, so its dE/d ln V is −3.35 eV and its dE/dP is 24.7 meV per GPa.", "The integral of the spin density's size, which is 0.38 μB per atom, changes by −0.30% when squeezed and by +0.32% when stretched, so d ln m/d ln V is 0.15.", "A small strain leads to a lower energy, so the structure may be unstable, and these results are for it with its symmetry kept."]}, "run_times": {"this_property": ["r²SCAN+U relaxation in a fixed cell, 9 runs (32 atoms, 120 k-points, spin-polarised): from 20 s (2 steps) to 98 s (5 steps) on 16 vCPUs, summing to 8.2 min.", "r²SCAN+U single point with band energies, 3 runs (32 atoms, 120 k-points, spin-polarised): from 30 s (bands at 38 k-points) to 51 s (bands at 57 k-points) on 16 vCPUs (Intel Xeon), summing to 2.0 min.", "Together these used 2.7 vCPU-hours."]}}